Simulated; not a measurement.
{"material": "amorphous B₀.₈Sn₀.₂O₁.₆ on 4H-SiC", "family": "amorphous insulators on GaN and silicon carbide", "design": {"channel": "4H-SiC", "host": "B", "guest": "Sn", "share": 0.2, "nitrogen": 0}, "what": "one periodic stack of amorphous B₀.₈Sn₀.₂O₁.₆ and 4H-SiC(0001), with two interfaces", "formula": "Sn9B36C120H24O84Si120", "method": "Quenched from the melt with the learned potential PET-MAD, and partly relaxed in r²SCAN with the channel's inner planes held. The barriers use this stack's line-up, HSE06 edges for the channel, and dielectric-dependent PBE0 edges for the vibrating glass. The channel is two mirrored halves, whose backs are capped with hydrogen and face each other across a gap.", "check_against_measurements": {"summary": "Barriers for holes were compared with 18 photoemission values from three groups, mostly of simple oxides on GaN. A change of insulator within one group's values was 0.63 eV off, against 1.03 eV for predicting no change, but among the metal oxides alone it was hardly better than predicting no change. Barriers for electrons failed the same check (1.6 eV off, no better than no change), and oxynitrides, the interface's own dipole and the other properties are unchecked.", "properties": {"barrier for holes": {"bar": "missed, with an error in a change of 0.63 eV, where 0.5 was allowed and predicting no change gives 1.03", "least_change_taken_as_resolved": "0.65 eV"}}, "failed": {"barrier for electrons": "an error in a change of 1.63 eV, against a bar of 0.50 and 1.60 for predicting no change"}}, "known_limit": "Against 12 measured cases on GaN and SiC, ten of this method's conduction edges were within about 0.8 eV, as often high as low. MgO's was about 3 eV too low, and that of an oxide of Al and Ti 1.5 eV too high. So a change in the barrier for electrons between insulators was no better than predicting none.", "caveats": ["By our own rule, a cell is partly crystallised if its cations' strongest Bragg peak is over half a perfect crystal's. Glassy ones have 0.15 to 0.4 of it, and some lie between.", "The hybrid's gaps of these glasses can miss those of real films by about 2 eV either way. Silica's is 9.9 eV against a measured 8.9 (Afanas'ev and Stesmans, 2000), and MgO's barriers on GaN are 2.3 eV for holes and 0.1 for electrons, against a measured 1.2 and 2.8 (Supardan and colleagues, 2019)."], "quench_ps": 14.1, "partly_crystallised": false, "strongest_bragg_peak_of_the_cations": 0.163, "barriers_ev": {"electrons": null, "holes": null}, "r2scan_gap_at_one_k_point_ev": 0.266, "largest_force_left_ev_angstrom": 0.671, "structure_from_learned_potential": {"lattice_angstrom": [[9.228, 5.328, 0.0], [-9.228, 5.328, 0.0], [0.0, 0.0, 46.089]], "sites_fractional": [["Si", 0.9986, 0.502, 0.5951], ["Si", 0.1666, 0.8363, 0.5928], ["Si", 0.0008, 0.0006, 0.5945], ["Si", 0.1641, 0.3361, 0.5949], ["Si", 0.3332, 0.6722, 0.5939], ["Si", 0.3344, 0.1715, 0.5961], ["Si", 0.4975, 0.5059, 0.5959], ["Si", 0.6687, 0.8411, 0.5938], ["Si", 0.4977, 0.0022, 0.5944], ["Si", 0.6731, 0.3412, 0.5965], ["Si", 0.8352, 0.6718, 0.5951], ["Si", 0.8312, 0.1634, 0.5943], ["C", 0.1652, 0.6678, 0.5804], ["C", 0.3333, 0.0047, 0.5806], ["C", 0.1674, 0.1699, 0.5816], ["C", 0.3316, 0.5035, 0.5808], ["C", 0.5, 0.8367, 0.5804], ["C", 0.5025, 0.3388, 0.5827], ["C", 0.6666, 0.6708, 0.5818], ["C", 0.836, 0.0021, 0.5796], ["C", 0.6662, 0.1697, 0.5818], ["C", 0.8351, 0.5051, 0.581], ["C", 0.0003, 0.8356, 0.58], ["C", 0.9961, 0.3337, 0.5811], ["Si", 0.166, 0.6663, 0.5399], ["Si", 0.3334, 0.0013, 0.54], ["Si", 0.1669, 0.1672, 0.5405], ["Si", 0.3331, 0.5005, 0.5402], ["Si", 0.4999, 0.8338, 0.5399], ["Si", 0.5005, 0.3343, 0.5411], ["Si", 0.6665, 0.6671, 0.5406], ["Si", 0.834, 0.0004, 0.5396], ["Si", 0.6666, 0.1674, 0.5406], ["Si", 0.8337, 0.5008, 0.5403], ["Si", 0.9997, 0.8335, 0.5397], ["Si", 0.999, 0.3332, 0.5403], ["C", 0.1667, 0.5, 0.5264], ["C", 0.3333, 0.8333, 0.5264], ["C", 0.1667, 1.0, 0.5264], ["C", 0.3333, 0.3333, 0.5264], ["C", 0.5, 0.6667, 0.5264], ["C", 0.5, 0.1667, 0.5264], ["C", 0.6667, 0.5, 0.5264], ["C", 0.8333, 0.8333, 0.5264], ["C", 0.6667, 1.0, 0.5264], ["C", 0.8333, 0.3333, 0.5264], ["C", 0.0, 0.6667, 0.5264], ["C", 0.0, 0.1667, 0.5264], ["Si", 0.1667, 0.5, 0.4853], ["Si", 0.3333, 0.8333, 0.4853], ["Si", 0.1667, 1.0, 0.4853], ["Si", 0.3333, 0.3333, 0.4853], ["Si", 0.5, 0.6667, 0.4853], ["Si", 0.5, 0.1667, 0.4853], ["Si", 0.6667, 0.5, 0.4853], ["Si", 0.8333, 0.8333, 0.4853], ["Si", 0.6667, 1.0, 0.4853], ["Si", 0.8333, 0.3333, 0.4853], ["Si", 0.0, 0.6667, 0.4853], ["Si", 0.0, 0.1667, 0.4853], ["C", 0.1667, 0.6667, 0.4717], ["C", 0.3333, 0.0, 0.4717], ["C", 0.1667, 0.1667, 0.4717], ["C", 0.3333, 0.5, 0.4717], ["C", 0.5, 0.8333, 0.4717], ["C", 0.5, 0.3333, 0.4717], ["C", 0.6667, 0.6667, 0.4717], ["C", 0.8333, 0.0, 0.4717], ["C", 0.6667, 0.1667, 0.4717], ["C", 0.8333, 0.5, 0.4717], ["C", 0.0, 0.8333, 0.4717], ["C", 0.0, 0.3333, 0.4717], ["Si", 0.1667, 0.6667, 0.4307], ["Si", 0.3333, 0.0, 0.4307], ["Si", 0.1667, 0.1667, 0.4307], ["Si", 0.3333, 0.5, 0.4307], ["Si", 0.5, 0.8333, 0.4307], ["Si", 0.5, 0.3333, 0.4307], ["Si", 0.6667, 0.6667, 0.4307], ["Si", 0.8333, 0.0, 0.4307], ["Si", 0.6667, 0.1667, 0.4307], ["Si", 0.8333, 0.5, 0.4307], ["Si", 0.0, 0.8333, 0.4307], ["Si", 0.0, 0.3333, 0.4307], ["C", 1.0, 0.5, 0.4172], ["C", 0.1667, 0.8333, 0.4172], ["C", 0.0, 0.0, 0.4172], ["C", 0.1667, 0.3333, 0.4172], ["C", 0.3333, 0.6667, 0.4172], ["C", 0.3333, 0.1667, 0.4172], ["C", 0.5, 0.5, 0.4172], ["C", 0.6667, 0.8333, 0.4172], ["C", 0.5, 1.0, 0.4172], ["C", 0.6667, 0.3333, 0.4172], ["C", 0.8333, 0.6667, 0.4172], ["C", 0.8333, 0.1667, 0.4172], ["Si", 1.0, 0.5, 0.3761], ["Si", 0.1667, 0.8333, 0.3761], ["Si", 0.0, 0.0, 0.3761], ["Si", 0.1667, 0.3333, 0.3761], ["Si", 0.3333, 0.6667, 0.3761], ["Si", 0.3333, 0.1667, 0.3761], ["Si", 0.5, 0.5, 0.3761], ["Si", 0.6667, 0.8333, 0.3761], ["Si", 0.5, 1.0, 0.3761], ["Si", 0.6667, 0.3333, 0.3761], ["Si", 0.8333, 0.6667, 0.3761], ["Si", 0.8333, 0.1667, 0.3761], ["C", 0.1667, 0.6667, 0.3624], ["C", 0.3333, 0.0, 0.3624], ["C", 0.1667, 0.1667, 0.3624], ["C", 0.3333, 0.5, 0.3624], ["C", 0.5, 0.8333, 0.3624], ["C", 0.5, 0.3333, 0.3624], ["C", 0.6667, 0.6667, 0.3624], ["C", 0.8333, 0.0, 0.3624], ["C", 0.6667, 0.1667, 0.3624], ["C", 0.8333, 0.5, 0.3624], ["C", 0.0, 0.8333, 0.3624], ["C", 0.0, 0.3333, 0.3624], ["H", 0.1667, 0.6667, 0.3392], ["H", 0.3333, 0.0, 0.3392], ["H", 0.1667, 0.1667, 0.3392], ["H", 0.3333, 0.5, 0.3392], ["H", 0.5, 0.8333, 0.3392], ["H", 0.5, 0.3333, 0.3392], ["H", 0.6667, 0.6667, 0.3392], ["H", 0.8333, 0.0, 0.3392], ["H", 0.6667, 0.1667, 0.3392], ["H", 0.8333, 0.5, 0.3392], ["H", 0.0, 0.8333, 0.3392], ["H", 0.0, 0.3333, 0.3392], ["Si", 0.0065, 0.5063, 0.0005], ["Si", 0.1678, 0.8349, 1.0], ["Si", 0.997, 0.9962, 0.9985], ["Si", 0.157, 0.3288, 0.9983], ["Si", 0.3279, 0.6649, 0.9998], ["Si", 0.3329, 0.1706, 0.9999], ["Si", 0.5022, 0.5006, 0.0006], ["Si", 0.6636, 0.8348, 0.0004], ["Si", 0.5039, 0.9976, 0.9987], ["Si", 0.6641, 0.3392, 0.9988], ["Si", 0.8345, 0.6704, 0.0004], ["Si", 0.8371, 0.171, 0.0001], ["C", 0.1682, 0.6708, 0.015], ["C", 0.3373, 0.0032, 0.0121], ["C", 0.1632, 0.1658, 0.0128], ["C", 0.3299, 0.4969, 0.0119], ["C", 0.496, 0.8304, 0.014], ["C", 0.4989, 0.334, 0.0148], ["C", 0.6662, 0.6696, 0.0141], ["C", 0.8321, 0.0009, 0.0135], ["C", 0.667, 0.1699, 0.0119], ["C", 0.8348, 0.5014, 0.0129], ["C", 0.002, 0.8349, 0.0142], ["C", 0.9999, 0.3366, 0.0146], ["Si", 0.1669, 0.6676, 0.055], ["Si", 0.3343, 0.0006, 0.0539], ["Si", 0.1657, 0.1666, 0.0539], ["Si", 0.3322, 0.4989, 0.0538], ["Si", 0.4989, 0.8326, 0.0546], ["Si", 0.4998, 0.3332, 0.0549], ["Si", 0.6666, 0.6675, 0.0546], ["Si", 0.8335, 0.0001, 0.0543], ["Si", 0.6666, 0.1675, 0.0537], ["Si", 0.8336, 0.5, 0.0541], ["Si", 0.0004, 0.8337, 0.0545], ["Si", 0.0002, 0.3339, 0.0548], ["C", 0.1667, 0.5, 0.0682], ["C", 0.3333, 0.8333, 0.0682], ["C", 0.1667, 1.0, 0.0682], ["C", 0.3333, 0.3333, 0.0682], ["C", 0.5, 0.6667, 0.0682], ["C", 0.5, 0.1667, 0.0682], ["C", 0.6667, 0.5, 0.0682], ["C", 0.8333, 0.8333, 0.0682], ["C", 0.6667, 1.0, 0.0682], ["C", 0.8333, 0.3333, 0.0682], ["C", 0.0, 0.6667, 0.0682], ["C", 0.0, 0.1667, 0.0682], ["Si", 0.1667, 0.5, 0.1093], ["Si", 0.3333, 0.8333, 0.1093], ["Si", 0.1667, 1.0, 0.1093], ["Si", 0.3333, 0.3333, 0.1093], ["Si", 0.5, 0.6667, 0.1093], ["Si", 0.5, 0.1667, 0.1093], ["Si", 0.6667, 0.5, 0.1093], ["Si", 0.8333, 0.8333, 0.1093], ["Si", 0.6667, 1.0, 0.1093], ["Si", 0.8333, 0.3333, 0.1093], ["Si", 0.0, 0.6667, 0.1093], ["Si", 0.0, 0.1667, 0.1093], ["C", 0.1667, 0.6667, 0.1229], ["C", 0.3333, 0.0, 0.1229], ["C", 0.1667, 0.1667, 0.1229], ["C", 0.3333, 0.5, 0.1229], ["C", 0.5, 0.8333, 0.1229], ["C", 0.5, 0.3333, 0.1229], ["C", 0.6667, 0.6667, 0.1229], ["C", 0.8333, 0.0, 0.1229], ["C", 0.6667, 0.1667, 0.1229], ["C", 0.8333, 0.5, 0.1229], ["C", 0.0, 0.8333, 0.1229], ["C", 0.0, 0.3333, 0.1229], ["Si", 0.1667, 0.6667, 0.1639], ["Si", 0.3333, 0.0, 0.1639], ["Si", 0.1667, 0.1667, 0.1639], ["Si", 0.3333, 0.5, 0.1639], ["Si", 0.5, 0.8333, 0.1639], ["Si", 0.5, 0.3333, 0.1639], ["Si", 0.6667, 0.6667, 0.1639], ["Si", 0.8333, 0.0, 0.1639], ["Si", 0.6667, 0.1667, 0.1639], ["Si", 0.8333, 0.5, 0.1639], ["Si", 0.0, 0.8333, 0.1639], ["Si", 0.0, 0.3333, 0.1639], ["C", 1.0, 0.5, 0.1774], ["C", 0.1667, 0.8333, 0.1774], ["C", 0.0, 0.0, 0.1774], ["C", 0.1667, 0.3333, 0.1774], ["C", 0.3333, 0.6667, 0.1774], ["C", 0.3333, 0.1667, 0.1774], ["C", 0.5, 0.5, 0.1774], ["C", 0.6667, 0.8333, 0.1774], ["C", 0.5, 1.0, 0.1774], ["C", 0.6667, 0.3333, 0.1774], ["C", 0.8333, 0.6667, 0.1774], ["C", 0.8333, 0.1667, 0.1774], ["Si", 1.0, 0.5, 0.2185], ["Si", 0.1667, 0.8333, 0.2185], ["Si", 0.0, 0.0, 0.2185], ["Si", 0.1667, 0.3333, 0.2185], ["Si", 0.3333, 0.6667, 0.2185], ["Si", 0.3333, 0.1667, 0.2185], ["Si", 0.5, 0.5, 0.2185], ["Si", 0.6667, 0.8333, 0.2185], ["Si", 0.5, 1.0, 0.2185], ["Si", 0.6667, 0.3333, 0.2185], ["Si", 0.8333, 0.6667, 0.2185], ["Si", 0.8333, 0.1667, 0.2185], ["C", 0.1667, 0.6667, 0.2322], ["C", 0.3333, 0.0, 0.2322], ["C", 0.1667, 0.1667, 0.2322], ["C", 0.3333, 0.5, 0.2322], ["C", 0.5, 0.8333, 0.2322], ["C", 0.5, 0.3333, 0.2322], ["C", 0.6667, 0.6667, 0.2322], ["C", 0.8333, 0.0, 0.2322], ["C", 0.6667, 0.1667, 0.2322], ["C", 0.8333, 0.5, 0.2322], ["C", 0.0, 0.8333, 0.2322], ["C", 0.0, 0.3333, 0.2322], ["H", 0.1667, 0.6667, 0.2554], ["H", 0.3333, 0.0, 0.2554], ["H", 0.1667, 0.1667, 0.2554], ["H", 0.3333, 0.5, 0.2554], ["H", 0.5, 0.8333, 0.2554], ["H", 0.5, 0.3333, 0.2554], ["H", 0.6667, 0.6667, 0.2554], ["H", 0.8333, 0.0, 0.2554], ["H", 0.6667, 0.1667, 0.2554], ["H", 0.8333, 0.5, 0.2554], ["H", 0.0, 0.8333, 0.2554], ["H", 0.0, 0.3333, 0.2554], ["O", 0.4747, 0.0076, 0.6882], ["O", 0.7543, 0.9091, 0.7448], ["O", 0.5274, 0.7679, 0.7222], ["O", 0.1669, 0.5589, 0.921], ["B", 0.8981, 0.6151, 0.8971], ["O", 0.696, 0.3566, 0.6311], ["O", 0.3088, 0.0173, 0.9314], ["O", 0.2628, 0.9687, 0.7363], ["O", 0.7856, 0.9892, 0.6717], ["O", 0.7934, 0.6384, 0.909], ["O", 0.5257, 0.9807, 0.9639], ["Sn", 0.7291, 0.1138, 0.8156], ["B", 0.9571, 0.8987, 0.7683], ["O", 0.8082, 0.7938, 0.8507], ["B", 0.7322, 0.8678, 0.8503], ["O", 0.2246, 0.1362, 0.6766], ["B", 0.9833, 0.2764, 0.9497], ["Sn", 0.6438, 0.5765, 0.7962], ["O", 0.9876, 0.1711, 0.6986], ["B", 0.5728, 0.4191, 0.9506], ["O", 0.9949, 0.3864, 0.6799], ["B", 0.5762, 0.1462, 0.6926], ["O", 0.5029, 0.6115, 0.8207], ["O", 0.5476, 0.1173, 0.8136], ["B", 0.3991, 0.3626, 0.9125], ["O", 0.2604, 0.2629, 0.7336], ["O", 0.1705, 0.8279, 0.9651], ["O", 0.1701, 0.4788, 0.7488], ["O", 0.7979, 0.3741, 0.8611], ["O", 0.4949, 0.4355, 0.7154], ["O", 0.7081, 0.6948, 0.7205], ["O", 0.5764, 0.9785, 0.7495], ["O", 0.9946, 0.9878, 0.6296], ["O", 0.8901, 0.7955, 0.7853], ["O", 0.9921, 0.9831, 0.9638], ["O", 0.7267, 0.3469, 0.797], ["O", 0.5338, 0.226, 0.7151], ["B", 0.1729, 0.5801, 0.9499], ["B", 0.8318, 0.6821, 0.8554], ["O", 0.9047, 0.2525, 0.8378], ["O", 0.0344, 0.0083, 0.7521], ["B", 0.5917, 0.2607, 0.7448], ["O", 0.3189, 0.6072, 0.7891], ["O", 0.3972, 0.4995, 0.754], ["B", 0.7121, 0.0013, 0.757], ["O", 0.9632, 0.6453, 0.6776], ["O", 0.5931, 0.9132, 0.9202], ["O", 0.82, 0.1323, 0.6295], ["B", 0.4468, 0.3139, 0.8395], ["Sn", 0.3379, 0.8723, 0.6575], ["O", 0.3257, 0.6838, 0.6294], ["O", 0.9668, 0.318, 0.9233], ["O", 0.953, 0.4415, 0.7728], ["O", 0.5195, 0.4955, 0.9657], ["Sn", 0.1661, 0.0634, 0.7174], ["B", 0.6954, 0.4108, 0.8544], ["B", 0.372, 0.5966, 0.8159], ["B", 0.4789, 0.8504, 0.7363], ["B", 0.591, 0.9143, 0.9494], ["B", 0.0248, 0.4182, 0.7508], ["B", 0.3439, 0.2046, 0.6604], ["O", 0.2738, 0.567, 0.838], ["O", 0.6778, 0.8697, 0.6288], ["O", 0.1684, 0.874, 0.6816], ["B", 0.6929, 0.9033, 0.9025], ["O", 0.8279, 0.6712, 0.9661], ["O", 0.2902, 0.2221, 0.9161], ["O", 0.8574, 0.1845, 0.965], ["B", 0.023, 0.4587, 0.9098], ["O", 0.3753, 0.464, 0.8996], ["O", 0.3189, 0.3092, 0.846], ["O", 0.3051, 0.6536, 0.9644], ["O", 0.3337, 0.1934, 0.9652], ["B", 0.1044, 0.7182, 0.6926], ["B", 0.6412, 0.5855, 0.7], ["B", 0.5624, 0.2406, 0.7977], ["O", 0.946, 0.3209, 0.7294], ["O", 0.4854, 0.5173, 0.6303], ["B", 0.6625, 0.789, 0.7285], ["O", 0.1664, 0.8391, 0.6284], ["Sn", 0.9973, 0.837, 0.6554], ["O", 0.7335, 0.9362, 0.8253], ["O", 0.5504, 0.3234, 0.8596], ["O", 0.3481, 0.5073, 0.673], ["O", 0.4787, 0.2988, 0.6708], ["B", 0.4749, 0.5469, 0.6593], ["O", 0.8456, 0.679, 0.6302], ["O", 0.0713, 0.8427, 0.92], ["O", 0.8237, 0.931, 0.9121], ["O", 0.4889, 0.9959, 0.6295], ["O", 0.6013, 0.6214, 0.6743], ["O", 0.6524, 0.8444, 0.9648], ["Sn", 0.8237, 0.4335, 0.6657], ["O", 0.966, 0.9446, 0.691], ["B", 0.974, 0.2919, 0.7028], ["O", 0.3336, 0.1704, 0.631], ["B", 0.2321, 0.8305, 0.7337], ["O", 0.1019, 0.7188, 0.7229], ["B", 0.2936, 0.5291, 0.7646], ["O", 0.7083, 0.2273, 0.6815], ["O", 0.9337, 0.5197, 0.9085], ["B", 0.9125, 0.349, 0.8578], ["Sn", 0.2468, 0.4264, 0.8671], ["O", 0.4844, 0.3115, 0.8107], ["O", 0.7959, 0.1071, 0.7757], ["O", 0.6911, 0.4751, 0.6943], ["O", 0.0414, 0.4145, 0.8756], ["B", 0.3754, 0.3939, 0.734], ["B", 0.5419, 0.3518, 0.6981], ["O", 0.7314, 0.5476, 0.8419], ["B", 0.9111, 0.037, 0.6865], ["O", 0.1579, 0.3417, 0.6295], ["B", 0.8057, 0.3829, 0.7721], ["O", 0.3352, 0.7924, 0.7389], ["O", 0.5073, 0.2083, 0.7677], ["Sn", 0.1785, 0.503, 0.6549], ["O", 0.534, 0.3937, 0.9224], ["O", 0.2126, 0.6818, 0.679], ["O", 0.9431, 0.6793, 0.8693], ["O", 0.647, 0.3582, 0.9639], ["O", 0.119, 0.3172, 0.9632], ["O", 0.0024, 0.5004, 0.6309], ["B", 0.1821, 0.8934, 0.9384], ["O", 0.6573, 0.8774, 0.8736], ["B", 0.3113, 0.1425, 0.937], ["B", 0.7621, 0.9993, 0.643], ["Sn", 0.8838, 0.8149, 0.9344], ["O", 0.7363, 0.3568, 0.7457], ["O", 0.0416, 0.5226, 0.9657]]}, "structure_after_r2scan": {"lattice_angstrom": [[9.228, 5.328, 0.0], [-9.228, 5.328, 0.0], [0.0, 0.0, 46.089]], "sites_fractional": [["Si", 0.9978, 0.496, 0.5946], ["Si", 0.1664, 0.8322, 0.5924], ["Si", 0.9994, 0.9964, 0.5945], ["Si", 0.1639, 0.3301, 0.5941], ["Si", 0.3338, 0.6679, 0.593], ["Si", 0.3314, 0.1656, 0.5955], ["Si", 0.4978, 0.5003, 0.5952], ["Si", 0.6667, 0.8359, 0.5931], ["Si", 0.4966, 0.9985, 0.594], ["Si", 0.671, 0.335, 0.596], ["Si", 0.8337, 0.666, 0.5949], ["Si", 0.83, 0.1582, 0.5941], ["C", 0.1649, 0.6639, 0.5807], ["C", 0.332, 0.0004, 0.5806], ["C", 0.1659, 0.1649, 0.5813], ["C", 0.3319, 0.4994, 0.581], ["C", 0.499, 0.8333, 0.5802], ["C", 0.5008, 0.3333, 0.5829], ["C", 0.6659, 0.6664, 0.5819], ["C", 0.8349, 0.9978, 0.5797], ["C", 0.6657, 0.1656, 0.5818], ["C", 0.8341, 0.5002, 0.5813], ["C", 0.9996, 0.8313, 0.5805], ["C", 0.996, 0.3291, 0.5812], ["Si", 0.1658, 0.6656, 0.5397], ["Si", 0.3331, 0.0005, 0.5398], ["Si", 0.1663, 0.1661, 0.5402], ["Si", 0.3331, 0.4998, 0.54], ["Si", 0.4997, 0.8332, 0.5395], ["Si", 0.5001, 0.3331, 0.5408], ["Si", 0.6665, 0.6665, 0.5403], ["Si", 0.834, 0.9998, 0.5395], ["Si", 0.6664, 0.1666, 0.5404], ["Si", 0.8335, 0.4999, 0.5402], ["Si", 0.9997, 0.8329, 0.5397], ["Si", 0.9987, 0.3321, 0.5401], ["C", 0.1667, 0.5, 0.5264], ["C", 0.3333, 0.8333, 0.5264], ["C", 0.1667, 1.0, 0.5264], ["C", 0.3333, 0.3333, 0.5264], ["C", 0.5, 0.6667, 0.5264], ["C", 0.5, 0.1667, 0.5264], ["C", 0.6667, 0.5, 0.5264], ["C", 0.8333, 0.8333, 0.5264], ["C", 0.6667, 1.0, 0.5264], ["C", 0.8333, 0.3333, 0.5264], ["C", 0.0, 0.6667, 0.5264], ["C", 0.0, 0.1667, 0.5264], ["Si", 0.1667, 0.5, 0.4853], ["Si", 0.3333, 0.8333, 0.4853], ["Si", 0.1667, 1.0, 0.4853], ["Si", 0.3333, 0.3333, 0.4853], ["Si", 0.5, 0.6667, 0.4853], ["Si", 0.5, 0.1667, 0.4853], ["Si", 0.6667, 0.5, 0.4853], ["Si", 0.8333, 0.8333, 0.4853], ["Si", 0.6667, 1.0, 0.4853], ["Si", 0.8333, 0.3333, 0.4853], ["Si", 0.0, 0.6667, 0.4853], ["Si", 0.0, 0.1667, 0.4853], ["C", 0.1667, 0.6667, 0.4717], ["C", 0.3333, 0.0, 0.4717], ["C", 0.1667, 0.1667, 0.4717], ["C", 0.3333, 0.5, 0.4717], ["C", 0.5, 0.8333, 0.4717], ["C", 0.5, 0.3333, 0.4717], ["C", 0.6667, 0.6667, 0.4717], ["C", 0.8333, 0.0, 0.4717], ["C", 0.6667, 0.1667, 0.4717], ["C", 0.8333, 0.5, 0.4717], ["C", 0.0, 0.8333, 0.4717], ["C", 0.0, 0.3333, 0.4717], ["Si", 0.1667, 0.6667, 0.4307], ["Si", 0.3333, 0.0, 0.4307], ["Si", 0.1667, 0.1667, 0.4307], ["Si", 0.3333, 0.5, 0.4307], ["Si", 0.5, 0.8333, 0.4307], ["Si", 0.5, 0.3333, 0.4307], ["Si", 0.6667, 0.6667, 0.4307], ["Si", 0.8333, 0.0, 0.4307], ["Si", 0.6667, 0.1667, 0.4307], ["Si", 0.8333, 0.5, 0.4307], ["Si", 0.0, 0.8333, 0.4307], ["Si", 0.0, 0.3333, 0.4307], ["C", 1.0, 0.5, 0.4172], ["C", 0.1667, 0.8333, 0.4172], ["C", 0.0, 0.0, 0.4172], ["C", 0.1667, 0.3333, 0.4172], ["C", 0.3333, 0.6667, 0.4172], ["C", 0.3333, 0.1667, 0.4172], ["C", 0.5, 0.5, 0.4172], ["C", 0.6667, 0.8333, 0.4172], ["C", 0.5, 1.0, 0.4172], ["C", 0.6667, 0.3333, 0.4172], ["C", 0.8333, 0.6667, 0.4172], ["C", 0.8333, 0.1667, 0.4172], ["Si", 1.0, 0.5, 0.3761], ["Si", 0.1667, 0.8333, 0.3761], ["Si", 0.0, 0.0, 0.3761], ["Si", 0.1667, 0.3333, 0.3761], ["Si", 0.3333, 0.6667, 0.3761], ["Si", 0.3333, 0.1667, 0.3761], ["Si", 0.5, 0.5, 0.3761], ["Si", 0.6667, 0.8333, 0.3761], ["Si", 0.5, 1.0, 0.3761], ["Si", 0.6667, 0.3333, 0.3761], ["Si", 0.8333, 0.6667, 0.3761], ["Si", 0.8333, 0.1667, 0.3761], ["C", 0.1667, 0.6667, 0.3624], ["C", 0.3333, 0.0, 0.3624], ["C", 0.1667, 0.1667, 0.3624], ["C", 0.3333, 0.5, 0.3624], ["C", 0.5, 0.8333, 0.3624], ["C", 0.5, 0.3333, 0.3624], ["C", 0.6667, 0.6667, 0.3624], ["C", 0.8333, 0.0, 0.3624], ["C", 0.6667, 0.1667, 0.3624], ["C", 0.8333, 0.5, 0.3624], ["C", 0.0, 0.8333, 0.3624], ["C", 0.0, 0.3333, 0.3624], ["H", 0.1667, 0.6667, 0.3392], ["H", 0.3333, 0.0, 0.3392], ["H", 0.1667, 0.1667, 0.3392], ["H", 0.3333, 0.5, 0.3392], ["H", 0.5, 0.8333, 0.3392], ["H", 0.5, 0.3333, 0.3392], ["H", 0.6667, 0.6667, 0.3392], ["H", 0.8333, 0.0, 0.3392], ["H", 0.6667, 0.1667, 0.3392], ["H", 0.8333, 0.5, 0.3392], ["H", 0.0, 0.8333, 0.3392], ["H", 0.0, 0.3333, 0.3392], ["Si", 0.0063, 0.5057, 0.002], ["Si", 0.1688, 0.8344, 0.0007], ["Si", 0.9988, 0.996, 0.9991], ["Si", 0.1598, 0.3292, 0.9992], ["Si", 0.3303, 0.6656, 0.0011], ["Si", 0.3338, 0.1691, 0.0003], ["Si", 0.5032, 0.4998, 0.0008], ["Si", 0.6651, 0.8342, 0.0008], ["Si", 0.5056, 0.9973, 0.9989], ["Si", 0.6659, 0.3379, 0.9998], ["Si", 0.8349, 0.6693, 0.001], ["Si", 0.8386, 0.1706, 0.0004], ["C", 0.1692, 0.6708, 0.0154], ["C", 0.3383, 0.0023, 0.012], ["C", 0.1647, 0.1653, 0.0128], ["C", 0.3318, 0.4969, 0.0121], ["C", 0.4981, 0.8307, 0.0142], ["C", 0.4992, 0.3326, 0.0147], ["C", 0.6667, 0.6688, 0.014], ["C", 0.8336, 0.0006, 0.0133], ["C", 0.6684, 0.1691, 0.0119], ["C", 0.8351, 0.501, 0.0133], ["C", 0.0025, 0.834, 0.0142], ["C", 0.0009, 0.3359, 0.0148], ["Si", 0.1672, 0.6678, 0.0554], ["Si", 0.3348, 0.0006, 0.054], ["Si", 0.166, 0.1665, 0.0542], ["Si", 0.3328, 0.4989, 0.0541], ["Si", 0.4994, 0.8328, 0.0548], ["Si", 0.4998, 0.3331, 0.0549], ["Si", 0.6667, 0.6674, 0.0547], ["Si", 0.8338, 0.0001, 0.0543], ["Si", 0.6669, 0.1674, 0.0539], ["Si", 0.8338, 0.5, 0.0545], ["Si", 0.0006, 0.8336, 0.0547], ["Si", 0.0002, 0.3337, 0.055], ["C", 0.1667, 0.5, 0.0682], ["C", 0.3333, 0.8333, 0.0682], ["C", 0.1667, 1.0, 0.0682], ["C", 0.3333, 0.3333, 0.0682], ["C", 0.5, 0.6667, 0.0682], ["C", 0.5, 0.1667, 0.0682], ["C", 0.6667, 0.5, 0.0682], ["C", 0.8333, 0.8333, 0.0682], ["C", 0.6667, 1.0, 0.0682], ["C", 0.8333, 0.3333, 0.0682], ["C", 0.0, 0.6667, 0.0682], ["C", 0.0, 0.1667, 0.0682], ["Si", 0.1667, 0.5, 0.1093], ["Si", 0.3333, 0.8333, 0.1093], ["Si", 0.1667, 1.0, 0.1093], ["Si", 0.3333, 0.3333, 0.1093], ["Si", 0.5, 0.6667, 0.1093], ["Si", 0.5, 0.1667, 0.1093], ["Si", 0.6667, 0.5, 0.1093], ["Si", 0.8333, 0.8333, 0.1093], ["Si", 0.6667, 1.0, 0.1093], ["Si", 0.8333, 0.3333, 0.1093], ["Si", 0.0, 0.6667, 0.1093], ["Si", 0.0, 0.1667, 0.1093], ["C", 0.1667, 0.6667, 0.1229], ["C", 0.3333, 0.0, 0.1229], ["C", 0.1667, 0.1667, 0.1229], ["C", 0.3333, 0.5, 0.1229], ["C", 0.5, 0.8333, 0.1229], ["C", 0.5, 0.3333, 0.1229], ["C", 0.6667, 0.6667, 0.1229], ["C", 0.8333, 0.0, 0.1229], ["C", 0.6667, 0.1667, 0.1229], ["C", 0.8333, 0.5, 0.1229], ["C", 0.0, 0.8333, 0.1229], ["C", 0.0, 0.3333, 0.1229], ["Si", 0.1667, 0.6667, 0.1639], ["Si", 0.3333, 0.0, 0.1639], ["Si", 0.1667, 0.1667, 0.1639], ["Si", 0.3333, 0.5, 0.1639], ["Si", 0.5, 0.8333, 0.1639], ["Si", 0.5, 0.3333, 0.1639], ["Si", 0.6667, 0.6667, 0.1639], ["Si", 0.8333, 0.0, 0.1639], ["Si", 0.6667, 0.1667, 0.1639], ["Si", 0.8333, 0.5, 0.1639], ["Si", 0.0, 0.8333, 0.1639], ["Si", 0.0, 0.3333, 0.1639], ["C", 1.0, 0.5, 0.1774], ["C", 0.1667, 0.8333, 0.1774], ["C", 0.0, 0.0, 0.1774], ["C", 0.1667, 0.3333, 0.1774], ["C", 0.3333, 0.6667, 0.1774], ["C", 0.3333, 0.1667, 0.1774], ["C", 0.5, 0.5, 0.1774], ["C", 0.6667, 0.8333, 0.1774], ["C", 0.5, 1.0, 0.1774], ["C", 0.6667, 0.3333, 0.1774], ["C", 0.8333, 0.6667, 0.1774], ["C", 0.8333, 0.1667, 0.1774], ["Si", 1.0, 0.5, 0.2185], ["Si", 0.1667, 0.8333, 0.2185], ["Si", 0.0, 0.0, 0.2185], ["Si", 0.1667, 0.3333, 0.2185], ["Si", 0.3333, 0.6667, 0.2185], ["Si", 0.3333, 0.1667, 0.2185], ["Si", 0.5, 0.5, 0.2185], ["Si", 0.6667, 0.8333, 0.2185], ["Si", 0.5, 1.0, 0.2185], ["Si", 0.6667, 0.3333, 0.2185], ["Si", 0.8333, 0.6667, 0.2185], ["Si", 0.8333, 0.1667, 0.2185], ["C", 0.1667, 0.6667, 0.2322], ["C", 0.3333, 0.0, 0.2322], ["C", 0.1667, 0.1667, 0.2322], ["C", 0.3333, 0.5, 0.2322], ["C", 0.5, 0.8333, 0.2322], ["C", 0.5, 0.3333, 0.2322], ["C", 0.6667, 0.6667, 0.2322], ["C", 0.8333, 0.0, 0.2322], ["C", 0.6667, 0.1667, 0.2322], ["C", 0.8333, 0.5, 0.2322], ["C", 0.0, 0.8333, 0.2322], ["C", 0.0, 0.3333, 0.2322], ["H", 0.1667, 0.6667, 0.2554], ["H", 0.3333, 0.0, 0.2554], ["H", 0.1667, 0.1667, 0.2554], ["H", 0.3333, 0.5, 0.2554], ["H", 0.5, 0.8333, 0.2554], ["H", 0.5, 0.3333, 0.2554], ["H", 0.6667, 0.6667, 0.2554], ["H", 0.8333, 0.0, 0.2554], ["H", 0.6667, 0.1667, 0.2554], ["H", 0.8333, 0.5, 0.2554], ["H", 0.0, 0.8333, 0.2554], ["H", 0.0, 0.3333, 0.2554], ["O", 0.4782, 0.9695, 0.6867], ["O", 0.746, 0.8367, 0.7499], ["O", 0.5245, 0.712, 0.7242], ["O", 0.1612, 0.5741, 0.9231], ["B", 0.8975, 0.6152, 0.8987], ["O", 0.6913, 0.3466, 0.6312], ["O", 0.3048, 0.0128, 0.9303], ["O", 0.2652, 0.9296, 0.7367], ["O", 0.7793, 0.9745, 0.6714], ["O", 0.7965, 0.6431, 0.9093], ["O", 0.5295, 0.9799, 0.9638], ["Sn", 0.745, 0.0833, 0.8129], ["B", 0.8748, 0.8149, 0.76], ["O", 0.8053, 0.7756, 0.8523], ["B", 0.7301, 0.8494, 0.8508], ["O", 0.212, 0.1014, 0.6772], ["B", 0.99, 0.277, 0.9506], ["Sn", 0.6682, 0.5335, 0.7973], ["O", 0.9858, 0.1431, 0.6982], ["B", 0.5784, 0.4174, 0.9515], ["O", 0.0006, 0.3622, 0.6785], ["B", 0.5785, 0.1104, 0.6901], ["O", 0.5484, 0.5928, 0.8182], ["O", 0.5957, 0.1362, 0.8107], ["B", 0.4105, 0.3624, 0.9128], ["O", 0.2275, 0.1875, 0.7393], ["O", 0.1719, 0.827, 0.9652], ["O", 0.1897, 0.4501, 0.7533], ["O", 0.8363, 0.368, 0.8536], ["O", 0.4624, 0.3599, 0.7194], ["O", 0.7097, 0.6424, 0.7214], ["O", 0.5849, 0.9302, 0.7492], ["O", 0.991, 0.9803, 0.63], ["O", 0.8332, 0.7083, 0.7802], ["O", 0.9966, 0.9837, 0.964], ["O", 0.7398, 0.384, 0.7892], ["O", 0.5335, 0.1816, 0.7138], ["B", 0.1757, 0.59, 0.9524], ["B", 0.8445, 0.6751, 0.8547], ["O", 0.9228, 0.2229, 0.8319], ["O", 0.9982, 0.9035, 0.7488], ["B", 0.5981, 0.2233, 0.7414], ["O", 0.3649, 0.5945, 0.788], ["O", 0.3887, 0.4167, 0.7618], ["B", 0.7158, 0.951, 0.7577], ["O", 0.9494, 0.6097, 0.6795], ["O", 0.5994, 0.9126, 0.92], ["O", 0.8186, 0.125, 0.6297], ["B", 0.4753, 0.3079, 0.8391], ["Sn", 0.3355, 0.8487, 0.6553], ["O", 0.3292, 0.6757, 0.6294], ["O", 0.9766, 0.3258, 0.9237], ["O", 0.9654, 0.4279, 0.77], ["O", 0.5211, 0.4914, 0.9657], ["Sn", 0.1489, 0.0027, 0.7165], ["B", 0.7333, 0.4029, 0.8502], ["B", 0.4193, 0.5884, 0.8146], ["B", 0.4784, 0.8019, 0.7366], ["B", 0.5942, 0.9129, 0.9498], ["B", 0.0478, 0.4008, 0.7501], ["B", 0.329, 0.1745, 0.6601], ["O", 0.3413, 0.5782, 0.8386], ["O", 0.6733, 0.8617, 0.6284], ["O", 0.1499, 0.8437, 0.6835], ["B", 0.7009, 0.9053, 0.903], ["O", 0.828, 0.6687, 0.9663], ["O", 0.2978, 0.2243, 0.916], ["O", 0.8625, 0.1864, 0.9649], ["B", 0.0171, 0.4683, 0.9176], ["O", 0.3915, 0.4648, 0.8984], ["O", 0.3494, 0.2986, 0.8463], ["O", 0.3085, 0.6579, 0.9654], ["O", 0.3349, 0.1883, 0.9649], ["B", 0.0932, 0.6865, 0.6925], ["B", 0.6622, 0.5562, 0.6963], ["B", 0.58, 0.2368, 0.7938], ["O", 0.977, 0.3109, 0.7281], ["O", 0.4911, 0.5072, 0.6304], ["B", 0.6535, 0.725, 0.7297], ["O", 0.167, 0.8321, 0.629], ["Sn", 0.9974, 0.8265, 0.6535], ["O", 0.7168, 0.8951, 0.8235], ["O", 0.5885, 0.3224, 0.8566], ["O", 0.3553, 0.4992, 0.673], ["O", 0.4644, 0.2624, 0.6712], ["B", 0.4787, 0.5304, 0.6588], ["O", 0.8434, 0.6687, 0.6305], ["O", 0.0677, 0.833, 0.9204], ["O", 0.8313, 0.9315, 0.912], ["O", 0.4849, 0.9907, 0.6294], ["O", 0.6063, 0.5971, 0.6752], ["O", 0.6553, 0.843, 0.9649], ["Sn", 0.8284, 0.4047, 0.6634], ["O", 0.9472, 0.9109, 0.6903], ["B", 0.9859, 0.2706, 0.701], ["O", 0.3192, 0.1547, 0.6307], ["B", 0.2331, 0.7919, 0.7335], ["O", 0.1018, 0.6804, 0.7232], ["B", 0.3132, 0.4861, 0.7677], ["O", 0.7098, 0.1978, 0.6795], ["O", 0.9215, 0.5069, 0.9082], ["B", 0.9455, 0.3317, 0.8508], ["Sn", 0.2678, 0.4147, 0.865], ["O", 0.509, 0.3101, 0.8086], ["O", 0.81, 0.0623, 0.7736], ["O", 0.6764, 0.433, 0.6945], ["O", 0.0725, 0.3972, 0.8659], ["B", 0.3526, 0.3119, 0.7391], ["B", 0.5224, 0.3081, 0.6987], ["O", 0.7668, 0.5435, 0.837], ["B", 0.9043, 0.0126, 0.6852], ["O", 0.161, 0.3291, 0.6292], ["B", 0.8233, 0.3762, 0.7657], ["O", 0.3382, 0.7535, 0.7381], ["O", 0.5188, 0.1921, 0.7656], ["Sn", 0.1838, 0.4891, 0.6536], ["O", 0.5432, 0.3916, 0.9227], ["O", 0.2065, 0.662, 0.6778], ["O", 0.9478, 0.6696, 0.8702], ["O", 0.6519, 0.3572, 0.9646], ["O", 0.1234, 0.3182, 0.9635], ["O", 0.0033, 0.4886, 0.631], ["B", 0.1816, 0.8886, 0.9386], ["O", 0.6688, 0.8815, 0.8732], ["B", 0.3125, 0.1398, 0.9371], ["B", 0.7589, 0.9903, 0.6424], ["Sn", 0.8863, 0.8161, 0.9361], ["O", 0.7467, 0.306, 0.7417], ["O", 0.0428, 0.5235, 0.967]]}, "definitions": "The barrier for holes is the channel's valence edge less the insulator's, and that for electrons is the insulator's conduction edge less the channel's. By our own rule, the glass's valence edge passes over one filled level for every 20 anions, which in oxides usually puts it 0.2 to 0.7 eV under the highest, and with nitrogen can put it further. Its conduction edge passes over up to as many empty levels that are spread over fewer than ten atoms.", "notes_on_the_results": {"why_null": "Most of this design's stacks have no gap, so charge can cross their interfaces and pin the line-up. The mean barriers are left null, as are those of each stack with no gap."}, "run_times": ["r²SCAN and HSE06 on the channel's crystal (8 atoms): 8 s on 16 vCPUs (Intel Xeon).", "melt, quench and vibrations of the glass with PET-MAD, 6 runs (130 atoms): 2,606 to 3,241 s each on 4 vCPUs (AMD EPYC).", "r²SCAN relaxation of the glass in the DFT code, 6 runs (130 atoms): 393 to 1,575 s each on 16 vCPUs (Intel Xeon).", "levels of the glass in the DFT code, once with HSE06 and twice with dielectric-dependent PBE0, 6 runs (130 atoms): 357 to 1,425 s each on 16 vCPUs (Intel Xeon).", "melt and quench of the insulator on the channel with PET-MAD, 10 runs (297 atoms): 639 to 1,884 s each on 16 vCPUs (AMD EPYC, Intel Xeon).", "r²SCAN relaxation of the stack in the DFT code, 10 runs (393 atoms): 293 to 904 s each on 16 vCPUs (Intel Xeon)."]}